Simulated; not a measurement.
{"material": "amorphous SiO₂/largely crystalline HfO₂ with an oxide layer of 75% Rb and 25% Mg", "family": "dipole layers between amorphous silica and largely crystalline hafnia", "design": {"dopant": "Rb", "codopant": "Mg", "share": 25}, "added_cations_1e14_per_cm2": {"Mg": 1.81, "Rb": 5.44}, "method": "Learned potentials made this structure. NEP89 quenched the two films, and PET-MAD relaxed them, and then, with every mass set to 25 u, melted the middle of the stack at 5000 K, held it at 3200 K for 4.5 ps, cooled it to 1400 K in 9 ps and then to 100 K, and relaxed it. r²SCAN at 500 eV (PAW, Γ point, dipole correction) then relaxed it for up to 12 steps, towards 0.12 eV/Å. Atoms tagged 0 stayed where the potentials put them, and those tagged 2 moved as one body. The undoped stacks' and crystalline oxides' values were calculated beforehand in the DFT code, with the same PAW files. A threshold shift is the vacuum step of a blank, which is the same stack with a layer of HfO₂, less this stack's.", "check_against_measurements": "This method missed its check: for six elements, differences between mean shifts were 0.32 V off, where 0.25 was allowed and predicting no change gives 0.44. That supports a large change's direction, and not its size. The other quantities are unchecked. No measured shift was compared for Rb.", "limits": "There is no silicon channel, gate metal or fixed charge, and the layer was put at the interface by hand. The potentials have no explicit long-range electrostatics. PET-MAD's energies favour large dipoles more than r²SCAN's do, so it probably exaggerates differences between layers. The slab's free faces can set its gap. The melt's height is fixed by an assumed volume for each oxide, which the added thickness mostly repeats.", "note": "This is one small glass. Its step scatters from glass to glass by 0.6 to 1.2 V, depending on the layer, so only the mean of many is a prediction. A state's shares are as the DFT code divides it among the atoms, and another division would give other shares.", "zero_of_the_shifts": "The blank only adds HfO₂ to HfO₂, which should shift nothing, yet its vacuum step lies 0.26 ± 0.05 V from that of the stack with no layer, for an unknown cause. So the zero of these shifts is unsure by about that much, and those from the blank were mostly more negative than the measured ones.", "threshold_shift_of_all_cells_V": {"mean": -1.719, "standard_error": 0.12, "cells": 122, "mean_from_the_stack_with_no_layer": -1.463}, "r2SCAN": {"vacuum_step_hafnia_less_silica_eV": -0.057, "slab_gap_eV": 3.864, "highest_filled_state_shares": {"O": 0.95, "Si": 0.0, "Hf": 0.05, "Mg": 0.0, "Rb": 0.0}, "lowest_empty_state_shares": {"O": 0.46, "Si": 0.02, "Hf": 0.43, "Mg": 0.0, "Rb": 0.09}, "threshold_shift_V": -1.551, "largest_force_left_eV_per_angstrom": 0.254, "dopants": {"Mg": {"effective_coordination_number": 3.89, "oxygen_bond_angstrom": 1.929, "share_of_its_oxygens_on_Si": 1.0, "share_of_its_oxygens_on_Hf": 0.0}, "Rb": {"effective_coordination_number": 6.33, "oxygen_bond_angstrom": 2.977, "share_of_its_oxygens_on_Si": 0.76, "share_of_its_oxygens_on_Hf": 0.36}}, "Si_O_Si_bridges": 42, "oxygens_on_one_Si": 12, "O_O_bonds": 0}, "structure_from_the_learned_potentials": {"cell_angstrom": [10.5, 10.5, 29.0], "elements": "O O O Si O Si O Si O O O Si Si O Si O Si O O Si O O O Si Si O O O Si Si O Si O Si O Si O Si O Si O O Si O Si O O O O Si O O O O O O O O O O Si O Si O Si O O O O O Si O Hf Hf O Hf O O O O O O Hf O Hf Hf O Hf O Hf O O O O O Hf Hf Hf O O Hf O Hf O O O O Hf Hf O O O Hf O O O Hf O O Hf O O O Hf O O O O O O Hf O Hf O O O Hf O O Hf O O Hf O Mg Rb O O O Mg O Rb Rb Rb Rb O Rb", "tags": "1110100110100011111010010000001110010101011001001011010100111100100011102221121221221211112211121112121211212121221211222122212121112122121212211111111111111", "positions_angstrom": [[2.615, 5.723, 9.903], [5.421, 3.713, 14.012], [3.303, 3.317, 12.356], [3.048, 6.274, 8.441], [6.557, 8.521, 9.673], [3.704, 4.766, 5.976], [3.866, 1.414, 7.487], [4.865, 3.15, 12.625], [2.647, 9.046, 15.108], [5.513, 8.206, 5.362], [7.048, 5.579, 12.155], [8.765, 9.824, 6.294], [5.03, 0.634, 8.303], [2.208, 0.648, 5.538], [2.306, 9.35, 11.476], [5.051, 1.514, 12.558], [5.676, 7.365, 8.965], [9.199, 0.977, 12.8], [8.886, 1.819, 9.667], [8.962, 6.721, 6.485], [6.426, 10.257, 11.586], [8.94, 5.704, 7.765], [10.147, 10.12, 5.45], [2.74, 6.187, 11.475], [7.987, 1.631, 8.281], [7.657, 6.452, 5.515], [0.04, 3.918, 8.922], [5.44, 9.821, 7.412], [5.764, 9.775, 5.805], [8.961, 4.293, 8.562], [3.676, 10.01, 12.055], [4.921, 0.353, 11.459], [0.994, 1.459, 9.013], [3.611, 1.467, 5.886], [2.461, 5.691, 5.373], [6.952, 8.77, 11.27], [8.666, 0.412, 7.484], [9.703, 2.457, 12.662], [1.766, 6.825, 7.62], [0.919, 10.312, 9.08], [6.324, 6.992, 7.559], [8.105, 4.478, 9.944], [5.683, 6.306, 11.631], [6.371, 1.542, 8.354], [6.106, 6.777, 5.953], [0.199, 3.099, 13.727], [8.414, 3.063, 7.632], [5.112, 5.533, 5.55], [10.094, 9.806, 9.76], [1.471, 6.856, 6.011], [4.629, 0.516, 9.858], [2.202, 9.774, 9.907], [4.819, 0.511, 5.21], [5.899, 7.826, 12.101], [8.879, 8.308, 6.89], [5.904, 3.506, 11.308], [3.632, 4.993, 7.597], [3.628, 3.132, 5.564], [2.613, 7.773, 11.464], [0.213, 2.673, 11.275], [1.439, 9.092, 16.223], [5.712, 6.128, 10.016], [1.202, 9.896, 5.956], [1.726, 8.403, 5.476], [7.378, 4.156, 11.388], [1.096, 9.805, 7.56], [4.09, 7.516, 8.64], [7.354, 10.024, 5.477], [8.408, 3.444, 12.398], [4.218, 5.856, 12.145], [10.436, 2.435, 9.691], [10.402, 6.494, 5.744], [4.17, 9.35, 23.356], [9.426, 9.345, 23.368], [5.316, 0.596, 23.79], [4.156, 9.106, 16.513], [1.687, 4.111, 20.113], [0.39, 2.344, 21.972], [9.825, 5.763, 18.025], [5.642, 5.848, 21.971], [5.312, 4.099, 23.786], [5.422, 7.65, 16.311], [4.166, 5.846, 23.356], [8.172, 2.345, 21.785], [5.959, 0.475, 18.265], [1.508, 0.596, 22.254], [6.974, 4.078, 20.155], [0.582, 7.439, 18.336], [1.821, 2.56, 18.014], [8.44, 5.824, 19.641], [0.393, 9.346, 21.973], [8.168, 5.848, 21.785], [1.764, 0.786, 19.981], [9.498, 4.076, 19.931], [7.08, 5.645, 18.057], [1.502, 7.595, 22.25], [5.751, 4.055, 18.668], [2.976, 2.386, 19.659], [7.031, 7.532, 20.086], [2.876, 0.601, 23.729], [0.533, 0.79, 18.354], [0.07, 7.591, 23.784], [2.999, 5.812, 19.648], [5.312, 7.597, 23.787], [0.349, 7.91, 16.209], [6.987, 0.624, 20.079], [8.13, 0.597, 23.747], [6.089, 7.577, 18.264], [4.167, 2.346, 23.358], [5.226, 0.248, 16.369], [2.915, 5.843, 21.767], [9.517, 0.698, 19.849], [1.504, 4.094, 22.251], [2.921, 9.357, 21.768], [4.855, 9.223, 18.493], [5.648, 9.349, 21.977], [8.378, 2.33, 19.623], [1.855, 5.622, 17.985], [2.873, 4.098, 23.724], [9.424, 2.342, 23.368], [0.387, 5.844, 21.968], [10.338, 9.358, 18.484], [8.127, 7.597, 23.742], [6.758, 4.097, 22.267], [0.069, 4.093, 23.786], [4.615, 1.939, 18.652], [2.92, 2.344, 21.768], [7.008, 2.452, 18.057], [2.873, 7.598, 23.719], [4.199, 4.082, 19.9], [8.64, 9.34, 19.696], [1.006, 9.664, 12.328], [9.422, 5.843, 23.367], [7.422, 9.333, 18.089], [8.126, 4.096, 23.741], [8.176, 9.354, 21.786], [0.445, 4.094, 18.472], [0.074, 0.594, 23.788], [1.752, 7.355, 20.033], [6.762, 0.598, 22.271], [4.664, 6.157, 18.602], [5.646, 2.347, 21.978], [6.757, 7.598, 22.268], [9.554, 7.487, 19.824], [9.708, 10.052, 11.631], [10.234, 7.102, 9.92], [1.539, 5.612, 12.337], [9.79, 2.413, 18.024], [8.457, 8.54, 11.69], [1.507, 3.729, 12.424], [2.357, 8.64, 17.547], [7.397, 5.31, 15.001], [7.036, 1.309, 14.535], [3.386, 5.593, 15.017], [10.31, 7.383, 13.589], [0.997, 0.136, 16.456], [2.38, 1.19, 14.233]]}, "structure_after_r2SCAN": {"cell_angstrom": [10.5, 10.5, 29.0], "elements": "O O O Si O Si O Si O O O Si Si O Si O Si O O Si O O O Si Si O O O Si Si O Si O Si O Si O Si O Si O O Si O Si O O O O Si O O O O O O O O O O Si O Si O Si O O O O O Si O Hf Hf O Hf O O O O O O Hf O Hf Hf O Hf O Hf O O O O O Hf Hf Hf O O Hf O Hf O O O O Hf Hf O O O Hf O O O Hf O O Hf O O O Hf O O O O O O Hf O Hf O O O Hf O O Hf O O Hf O Mg Rb O O O Mg O Rb Rb Rb Rb O Rb", "tags": "1110100110100011111010010000001110010101011001001011010100111100100011102221121221221211112211121112121211212121221211222122212121112122121212211111111111111", "positions_angstrom": [[2.645, 5.68, 9.88], [5.744, 3.136, 14.158], [3.576, 3.364, 12.562], [3.048, 6.274, 8.441], [6.617, 8.462, 9.66], [3.704, 4.766, 5.976], [3.866, 1.414, 7.487], [5.068, 2.824, 12.753], [2.655, 7.931, 14.841], [5.513, 8.206, 5.362], [6.91, 5.396, 12.2], [8.765, 9.824, 6.294], [5.03, 0.634, 8.303], [2.208, 0.648, 5.538], [2.315, 9.255, 11.417], [4.826, 1.199, 12.571], [5.68, 7.333, 8.974], [9.181, 0.997, 12.767], [8.911, 1.817, 9.655], [8.962, 6.721, 6.485], [6.522, 10.218, 11.521], [8.94, 5.704, 7.765], [10.147, 10.12, 5.45], [2.646, 6.124, 11.461], [7.987, 1.631, 8.281], [7.657, 6.452, 5.515], [0.04, 3.918, 8.922], [5.44, 9.821, 7.412], [5.764, 9.775, 5.805], [8.961, 4.293, 8.562], [3.87, 9.497, 11.872], [4.948, 0.118, 11.407], [1.037, 1.477, 8.966], [3.611, 1.467, 5.886], [2.461, 5.691, 5.373], [7.069, 8.728, 11.238], [8.666, 0.412, 7.484], [9.82, 2.425, 12.666], [1.766, 6.825, 7.62], [0.968, 10.333, 9.072], [6.324, 6.992, 7.559], [8.097, 4.456, 9.956], [5.665, 6.293, 11.655], [6.371, 1.542, 8.354], [6.106, 6.777, 5.953], [0.404, 2.894, 13.734], [8.414, 3.063, 7.632], [5.112, 5.533, 5.55], [10.155, 9.851, 9.788], [1.471, 6.856, 6.011], [4.636, 0.46, 9.846], [2.255, 9.762, 9.867], [4.819, 0.511, 5.21], [6.081, 7.773, 12.116], [8.879, 8.308, 6.89], [6.125, 3.116, 11.435], [3.632, 4.993, 7.597], [3.628, 3.132, 5.564], [2.108, 7.647, 11.415], [0.308, 2.572, 11.25], [1.473, 7.907, 15.985], [5.709, 6.103, 10.034], [1.202, 9.896, 5.956], [1.726, 8.403, 5.476], [7.448, 4.045, 11.433], [1.096, 9.805, 7.56], [4.09, 7.516, 8.64], [7.354, 10.024, 5.477], [8.653, 3.558, 12.395], [4.146, 6.036, 12.13], [10.464, 2.423, 9.672], [10.402, 6.494, 5.744], [4.197, 8.078, 23.087], [9.454, 8.073, 23.099], [5.344, -0.675, 23.521], [4.21, 7.966, 16.214], [1.695, 2.848, 19.837], [0.417, 1.073, 21.703], [9.841, 4.532, 17.764], [5.669, 4.577, 21.702], [5.34, 2.828, 23.516], [5.456, 6.489, 16.045], [4.193, 4.574, 23.087], [8.2, 1.073, 21.516], [6.001, -0.761, 17.996], [1.535, -0.675, 21.985], [6.991, 2.849, 19.876], [0.609, 6.204, 18.084], [1.823, 1.293, 17.725], [8.472, 4.594, 19.389], [0.42, 8.075, 21.704], [8.195, 4.577, 21.516], [1.747, -0.483, 19.718], [9.517, 2.825, 19.656], [7.107, 4.451, 17.801], [1.529, 6.324, 21.981], [5.82, 2.899, 18.349], [2.972, 1.097, 19.393], [7.053, 6.284, 19.823], [2.903, -0.67, 23.46], [0.512, -0.461, 18.109], [0.097, 6.319, 23.514], [3.011, 4.535, 19.378], [5.339, 6.325, 23.518], [0.421, 6.679, 15.955], [7.024, -0.639, 19.802], [8.158, -0.675, 23.478], [6.079, 6.384, 18.012], [4.194, 1.074, 23.089], [5.31, -0.926, 16.071], [2.942, 4.572, 21.498], [9.525, -0.545, 19.589], [1.531, 2.823, 21.982], [2.948, 8.086, 21.499], [4.863, 8.014, 18.19], [5.675, 8.078, 21.708], [8.38, 1.088, 19.36], [1.877, 4.367, 17.712], [2.9, 2.826, 23.455], [9.451, 1.071, 23.099], [0.414, 4.572, 21.699], [10.335, 8.106, 18.218], [8.154, 6.326, 23.472], [6.785, 2.826, 21.998], [0.096, 2.822, 23.517], [4.548, 0.452, 18.471], [2.947, 1.073, 21.498], [6.965, 1.238, 17.793], [2.9, 6.327, 23.45], [4.214, 2.792, 19.49], [8.655, 8.085, 19.442], [1.166, 9.864, 12.327], [9.449, 4.571, 23.098], [7.455, 8.052, 17.821], [8.153, 2.824, 23.472], [8.203, 8.083, 21.517], [0.45, 2.843, 18.194], [0.101, -0.678, 23.519], [1.788, 6.095, 19.754], [6.789, -0.674, 22.002], [4.674, 4.964, 18.363], [5.674, 1.075, 21.708], [6.784, 6.326, 21.999], [9.592, 6.241, 19.584], [9.817, 10.082, 11.664], [10.204, 7.139, 9.808], [1.54, 5.329, 12.248], [9.768, 1.167, 17.754], [8.579, 8.547, 11.652], [1.731, 3.466, 12.403], [2.401, 7.485, 17.292], [7.827, 4.764, 15.051], [7.046, 0.584, 14.465], [3.271, 4.721, 15.07], [10.368, 7.167, 13.33], [0.913, -1.082, 16.174], [2.405, 0.597, 14.499]]}, "run_times": ["melt and quench of 2 cells with the learned potential PET-MAD, 64 runs (157 atoms): 2,213 to 6,063 s each on 4 vCPUs (AMD EPYC, Intel Xeon).", "r²SCAN relaxation, 122 runs (157 atoms): 121 to 1,077 s each on 16 vCPUs (AMD EPYC, Intel Xeon).", "HSE06 single point, 4 runs (157 atoms): 434 to 821 s each on 16 vCPUs (AMD EPYC, Intel Xeon)."]}